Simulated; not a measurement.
{"formula": "TiO", "space_group": "P1", "property": "magnetic ground state among collinear orders", "method": {"name": "r²SCAN+U (U = 1.4 eV on Ti)", "program": "dft", "known_error": "On oxides and halides with a U in our tests, it told rightly whether a magnet has a net moment or is an antiferromagnet in 158 of 184, missed measured ordered moments by 0.3 μB on average, and gave an order to 10 of 11 that really have none. Its competing phases and elements may have used any of our builds. Put on one zero, their energies agreed within 0.13 meV per atom in nine of ten, but about one magnetic run in fifty ended in another state."}, "notes": ["The moments are spins alone, and a site's is that within a sphere whose radius is about 0.4 of its atom's shortest bond.", "A label such as Ti1 counts that element's sites, in the structure's order.", "A U can give moments to a compound with one d electron that really has none, as it does the metal SrVO₃, and VO₂, whose ions really pair."], "caution": "Some of these results are doubtful; see the notes after them.", "values": {"magnetic_order": "ferrimagnetic", "kind_of_order_is_decided_in_this_method": true, "net_moment_μB_per_formula_unit": 0.29, "magnetisation_T": 0.15, "site_moments_μB": {"Ti1": 0.82, "Ti2": -0.82, "Ti3": 0.91, "Ti4": 1.05, "Ti5": -0.81, "Ti6": -0.7, "Ti7": 0.83}, "list_of_orders": [{"order": "spins opposed in all of the Ti5–Ti7 pairs at 2.77 Å, all of the Ti2–Ti3 pairs at 2.82 Å, none of the Ti3–Ti4 pairs at 2.82 Å, all of the Ti1–Ti7 pairs at 2.83 Å, none of the Ti1–Ti5 pairs at 2.84 Å, all of the Ti6–Ti7 pairs at 2.85 Å, all of the Ti2–Ti7 pairs at 4.19 Å, none of the Ti1–Ti6 pairs at 4.23 Å and all of the Ti4–Ti5 pairs at 4.26 Å", "energy_meV_per_magnetic_atom": -48}, {"order": "spins opposed in all of the Ti5–Ti7 pairs at 2.77 Å, none of the Ti2–Ti3 pairs at 2.82 Å, all of the Ti3–Ti4 pairs at 2.82 Å, none of the Ti1–Ti7 pairs at 2.83 Å, all of the Ti1–Ti5 pairs at 2.84 Å, all of the Ti6–Ti7 pairs at 2.85 Å, all of the Ti2–Ti7 pairs at 4.19 Å, all of the Ti1–Ti6 pairs at 4.23 Å and all of the Ti4–Ti5 pairs at 4.26 Å", "energy_meV_per_magnetic_atom": -42}, {"order": "spins opposed in all of the Ti5–Ti7 pairs at 2.77 Å, all of the Ti2–Ti3 pairs at 2.82 Å, none of the Ti3–Ti4 pairs at 2.82 Å, all of the Ti1–Ti7 pairs at 2.83 Å, none of the Ti1–Ti5 pairs at 2.84 Å, all of the Ti2–Ti7 pairs at 4.19 Å and all of the Ti4–Ti5 pairs at 4.26 Å (0.4 to 1.0 μB on only 6/7 of the Ti)", "energy_meV_per_magnetic_atom": -33}, {"order": "spins opposed in all of the Ti5–Ti7 pairs at 2.77 Å, none of the Ti2–Ti3 pairs at 2.82 Å, none of the Ti3–Ti4 pairs at 2.82 Å, none of the Ti1–Ti7 pairs at 2.83 Å, all of the Ti1–Ti5 pairs at 2.84 Å, none of the Ti6–Ti7 pairs at 2.85 Å, all of the Ti2–Ti7 pairs at 4.19 Å, none of the Ti1–Ti6 pairs at 4.23 Å and none of the Ti4–Ti5 pairs at 4.26 Å", "energy_meV_per_magnetic_atom": 0}]}, "structure": {"cell": {"a": 5.268, "b": 5.218, "c": 5.952, "alpha": 105.46, "beta": 89.62, "gamma": 100.75}, "sites": [["Ti", "1a", 0, 0, 0], ["Ti", "1a", 0.0043, 0.0068, 0.4846], ["Ti", "1a", 0.2346, 0.4862, 0.3704], ["Ti", "1a", 0.2799, 0.499, 0.8458], ["Ti", "1a", 0.5284, 0.9892, 0.2334], ["Ti", "1a", 0.7524, 0.4692, 0.5949], ["Ti", "1a", 0.7574, 0.4552, 0.1136], ["O", "1a", 0.1092, 0.7327, 0.6772], ["O", "1a", 0.1284, 0.7385, 0.1728], ["O", "1a", 0.3738, 0.2486, 0.0588], ["O", "1a", 0.3863, 0.2311, 0.532], ["O", "1a", 0.6422, 0.7254, 0.4094], ["O", "1a", 0.6471, 0.7285, 0.9294], ["O", "1a", 0.9021, 0.2484, 0.8015]], "relaxed_in": "r²SCAN+U (U = 1.4 eV on Ti)", "starting_structure": "a calculated one from the Open Quantum Materials Database"}, "ground_state": {"method": "r²SCAN+U", "program": "dft", "energy_above_hull_meV_per_atom": 49}, "notes_on_the_results": {"notes": ["By their coarse meshes of k-points, the list's energies can be several meV off.", "Another structure of this formula, one from the Materials Project in space group P-62m, lies 36 meV per atom below the crystal.", "The lowest calculated mixture of competing phases rests on the fitted energy of Ti, with which that metal's compounds are usually off by 0.1 eV for each of its atoms, and seldom by over 0.3. Alloys and other metal-rich compounds of Ti are left out in r²SCAN+U, and one of them might lower the mixture.", "Spins are opposed in all of the Ti5–Ti7 pairs at 2.77 Å and in all of the Ti2–Ti3 pairs at 2.82 Å. The pairs that O bridges at over 140° are Ti–O–Ti at 4.14 to 4.42 Å (169 to 178°), 53% opposed.", "This is the lowest state found from 59 collinear starts. The list's distances and energies, per Ti, are from rougher runs with fewer k-points, on one structure close to the final one. The order that ends lowest has all of Ti5–Ti7 at 2.77 Å, all of Ti2–Ti3 at 2.82 Å, none of Ti3–Ti4 at 2.82 Å, none of Ti1–Ti7 at 2.83 Å, all of Ti1–Ti5 at 2.84 Å, all of Ti6–Ti7 at 2.85 Å, all of Ti2–Ti7 at 4.19 Å, all of Ti1–Ti6 at 4.23 Å and all of Ti4–Ti5 at 4.26 Å opposed. With the two compared states relaxed and with the full k-points, this state lies 26 meV per Ti below the state that parallel spins led to. The order that is lowest in the list ends 5.2 meV per Ti above this one. Some spins of a parallel start turned over by themselves, so there is no relaxed parallel state to compare with. The list leaves out further states, from −27 up. In the list, the state at 0 is a metal.", "The electrons with a U may settle in several states, and this is the lowest that a search found in this cell."]}}